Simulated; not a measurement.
{"what": "The least recoil energy that knocks SiCl off a surface, as in sputtering and in the ion step of plasma atomic layer etching", "surface": "Si₀.₅Ge₀.₅(100)-(2×1), with one H on each dimer atom, then modified (H replaced by Cl: 8 in the cell, or 6.5 per nm²)", "kick": "It's given to the group SiCl, led by its Si, along the outward normal. All its atoms get the same velocity, whereas a real collision usually hits one. Of a recoil of the Si alone, only 44% would be the motion of the group as a whole, so its threshold could be quite different.", "series": "Other records change the material, its ending, the modifier, its coverage, the kicked atoms or the angle.", "method": "Born–Oppenheimer molecular dynamics in plane-wave PAW DFT, with r²SCAN in VASP, a cutoff of 400 eV and no dipole correction. It has a shifted 2×2 mesh, Gaussian smearing of 0.08 eV, whose free energy it follows, and the PAW files Cl, Ge, H and Si.", "search": "The kicked atoms are given one common velocity, and the rest start still, at 0 K. Velocity Verlet moves them on VASP's forces, with no thermostat and a time step that keeps each move under about 0.1 Å. As bonds stretch, the electrons are solved again from spin-polarised starts, and a lower state is taken. A trial near the threshold then goes back to about where that state became the lower. The energy that it still gains is added to the outward motion of the kicked atoms and their ligands. A trial ends once the leading atom has turned back, or has come clear, with whatever it carries, by 2.5 Å more than the covalent radii's sum and at least 4 Å, or by 0.8 Å less once it's over the whole slab and pulled by under 0.2 eV/Å. One that does neither in 1.6 ps or 700 steps, or that nears the slab's next image, counts as not leaving. One that is clear counts as leaving if it has energy to spare. That is its kinetic energy along the normal, less the binding that remains and the numerical drift of the total energy, of which a hot molecule, or one with atoms that weren't kicked, is charged only its rise's share. The binding comes from the slab and the fragment calculated apart, each neutral and as it stands. Kicks are tried until one that takes it off and one that doesn't lie within 6%. That assumes that a stronger kick never does less, which can fail where the atom runs into others or can take them with it. Where that seemed likely, a weaker kick was tried too.", "limits": "This is one site and one direction, and counts only the first flight. What leaves is taken to be neutral, and the electrons stay in their lowest state that was found. Their total spin is free to change, which a real flight may be too quick for, and would then cost more. There are no vibrations, which would spread the threshold, and no spin–orbit coupling, which would lower it for a heavy open-shell atom. It isn't the ion energy at which sputtering begins, since an ion passes on only part of its energy, and that has to be turned outwards.", "check_against_measurements": "Three thresholds in r²SCAN were checked against electron-beam damage. A threshold's largest part is the energy to free an atom, which was checked by 24 elements' cohesive energies, without zero-point or spin–orbit terms. In r²SCAN those are a mean of 0.36 eV (6%) off, and the differences between elements 0.51 eV (25%), of which 94% have the right sign. The three thresholds meet the marks that were set beforehand, and those differences miss theirs, of 20%. Neither check has a surface of this sort, so it's unchecked.", "slab": "Cl₈Ge₂₈H₁₆Si₂₈, over 122 Å². The slab was cut from the bulk crystal, with 7 atomic layers and an H-capped back. The lowest 2 layers and their H are held. Of the surface before its modification: The alloy is one random arrangement, with each layer half Ge and every dimer Si–Ge, whereas Ge gathers at a real face. The modified layer is the lowest, in r²SCAN+rVV10 in our DFT code, of those that learned potentials proposed after 7,643 trial structures. A plasma leaves a layer that is less ordered, and often thicker. Its lattice is r²SCAN+rVV10's, from our DFT code. Its free atoms were relaxed in r²SCAN in VASP, to a largest force of 0.04 eV/Å.", "threshold_in_r²SCAN": {"eV": 7.35, "between_eV": [7.15, 7.543], "found": "as the middle of those two kicks, to within 2.7%", "the_Si_leaves_just_above_it_as": "SiCl", "ratio_to_the_frozen_removal_energy": 1.31}, "the_kicked_atoms": {"about": "In r²SCAN, before the kick. Bonds are judged by distance, up to 1.25 times the covalent radii's sum, but none is counted between a compound's cations, and only one for an H on a non-metal. Bader's charges scatter by about 0.1 e between like atoms, and divide a bond between the host's own atoms unreliably.", "kicked_mass_Da": 63.5, "depth_of_the_Si_under_the_highest_atom_Å": 2.03, "bonds_to_the_rest_Å": {"Si–Ge": [2.38, 2.39, 2.46]}, "bonds_within_the_group_Å": {"Si–Cl": [2.04]}, "Bader_charges_e": {"the_kicked_Si": 1.03, "the_whole_group": 0.3, "mean_of_the_atoms_that_hold_it": {"Ge": -0.06}}, "the_slab's_gap_on_these_k_points_eV": 1.5}, "frozen_removal_energy": {"about": "The energy to take the kicked atoms far away with every atom frozen, theirs and the slab's, as single points on the r²SCAN structure. The slab and the free atoms are each neutral, and each the lowest that a few starting spins led to. The other methods start from r²SCAN's electronic states, and only rVV10 has long-range dispersion. Nothing relaxes, so it's more than a desorption energy.", "eV": {"r²SCAN": 5.61, "r²SCAN+rVV10": 5.88, "PBEsol": 5.48, "RPBE": 4.58, "HSE06": 5.65}, "the_methods": "agree that it costs energy", "spread_eV": 1.29, "spread_%_of_r²SCAN's": 23.0, "moments_in_r²SCAN_μB": {"free SiCl": 1, "the slab that is left": 1.0}}, "trials_in_r²SCAN": [{"kick_eV": 7.15, "outcome": "the Si turned back", "after_fs": 357, "steps_calculated": 110, "highest_rise_of_the_group's_centre_Å": 4.21, "gained_by_changes_of_spin_state_eV": 0.05, "drift_of_the_total_energy_%_of_the_kick": 2.1}, {"kick_eV": 7.543, "outcome": "SiCl leaves", "after_fs": 194, "steps_calculated": 72, "highest_rise_of_the_group's_centre_Å": 4.52, "kinetic_energy_along_the_normal_eV": 0.63, "binding_that_remains_eV": 0.31, "spare_eV": 0.24, "gained_by_changes_of_spin_state_eV": 0.03, "drift_of_the_total_energy_%_of_the_kick": 1.1}, {"kick_eV": 8.157, "outcome": "SiCl leaves", "after_fs": 150, "steps_calculated": 66, "highest_rise_of_the_group's_centre_Å": 4.4, "kinetic_energy_along_the_normal_eV": 1.53, "binding_that_remains_eV": 0.39, "spare_eV": 1.07, "gained_by_changes_of_spin_state_eV": 0.04, "drift_of_the_total_energy_%_of_the_kick": 0.8}], "the_slowest_flight_that_left": {"about": "In r²SCAN, after the kick of 7.543 eV. The rise, the kinetic energy and the pull are along the normal, for the centre of mass of the kicked atoms with any ligands that hung on them, less any that have broken away. Their moment is that within the PAW spheres, which hold only part of it.", "columns": ["fs", "rise_Å", "kinetic_energy_eV", "the_cell's_potential_energy_eV", "pull_back_eV_per_Å", "moment_μB"], "rows": [[12.48, 0.58, 6.42, 1.09, 3.44, 0.0], [24.47, 1.07, 4.48, 2.8, 4.25, 0.0], [38.27, 1.52, 2.91, 4.13, 2.31, 0.21], [59.07, 2.08, 2.02, 4.82, 0.93, 0.11], [79.01, 2.55, 1.62, 4.8, 0.74, 0.08], [101.24, 3.01, 1.29, 5.09, 0.68, 0.13], [129.03, 3.53, 0.98, 5.78, 0.51, 0.19], [159.54, 4.02, 0.76, 6.04, 0.38, 0.18], [194.42, 4.52, 0.63, 6.19, 0.18, 0.25]], "hardest_pull_eV_per_Å": 4.25, "at_a_rise_of_Å": 1.07, "as_SiCl_comes_clear": {"angle_from_the_normal_deg": 20, "kinetic_energy_of_its_sideways_motion_eV": 0.09, "kinetic_energy_of_its_rotation_and_vibration_eV": 0.13, "kinetic_energy_of_the_slab_eV": 0.59, "largest_move_of_an_atom_of_the_slab_Å": 0.95}}, "tests_of_the_method": {"The frozen removal energy in r²SCAN on a Γ-centred 3×3 mesh": {"eV": 5.61, "difference_eV": 0.0, "difference_%": -0.1}}, "structure": {"about": "In Å, with atoms counted from 0.", "cell": [[11.067, 0.0, 0.0], [0.0, 11.067, 0.0], [0.0, 0.0, 25.2]], "symbols": ["Si", "Si", "Ge", "Si", "Ge", "Si", "Ge", "Ge", "Ge", "Si", "Ge", "Si", "Si", "Si", "Ge", "Ge", "H", "H", "H", "H", "H", "H", "H", "H", "H", "H", "H", "H", "H", "H", "H", "H", "Si", "Ge", "Ge", "Si", "Ge", "Si", "Si", "Ge", "Si", "Ge", "Si", "Ge", "Si", "Ge", "Ge", "Si", "Ge", "Si", "Si", "Ge", "Si", "Ge", "Ge", "Si", "Ge", "Si", "Si", "Ge", "Ge", "Ge", "Si", "Si", "Si", "Ge", "Si", "Ge", "Si", "Ge", "Si", "Ge", "Cl", "Cl", "Cl", "Cl", "Cl", "Cl", "Cl", "Cl"], "positions": [[8.3, 5.533, 2.959], [0.0, 8.3, 2.959], [8.3, 0.0, 2.959], [0.0, 2.767, 2.959], [2.767, 5.533, 2.959], [5.533, 8.3, 2.959], [2.767, 0.0, 2.959], [5.533, 2.767, 2.959], [9.683, 4.15, 4.343], [1.383, 6.917, 4.343], [9.683, 9.683, 4.343], [1.383, 1.383, 4.343], [4.15, 4.15, 4.343], [6.917, 6.917, 4.343], [4.15, 9.683, 4.343], [6.917, 1.383, 4.343], [7.483, 4.721, 2.046], [9.133, 6.326, 2.044], [0.831, 9.102, 2.049], [10.237, 7.505, 2.044], [7.467, 10.225, 2.018], [9.121, 0.841, 2.006], [10.257, 1.954, 2.036], [0.807, 3.582, 2.037], [3.584, 6.371, 2.0], [1.93, 4.685, 2.029], [6.342, 9.119, 2.042], [4.724, 7.488, 2.036], [1.928, 10.234, 2.017], [3.598, 0.842, 2.015], [6.372, 3.599, 2.017], [4.704, 1.916, 2.021], [0.049, 5.514, 5.702], [2.754, 8.28, 5.74], [11.068, 0.044, 5.762], [2.724, 2.806, 5.672], [5.537, 5.532, 5.722], [8.257, 8.301, 5.685], [5.546, 11.048, 5.714], [8.332, 2.742, 5.786], [1.366, 4.126, 7.124], [4.165, 6.923, 7.214], [1.403, 9.704, 7.064], [4.115, 1.384, 6.991], [6.939, 4.165, 7.066], [9.66, 6.899, 6.989], [6.904, 9.665, 7.162], [9.716, 1.4, 7.222], [2.73, 5.492, 8.593], [5.539, 8.307, 8.636], [2.77, 11.056, 8.38], [5.537, 2.775, 8.371], [8.279, 5.542, 8.376], [11.055, 8.322, 8.367], [8.338, 11.059, 8.619], [0.036, 2.765, 8.567], [4.219, 4.099, 9.938], [6.971, 6.846, 9.85], [4.104, 9.769, 9.849], [6.833, 1.415, 9.929], [9.654, 4.229, 9.861], [1.297, 6.965, 9.919], [9.775, 9.627, 9.9], [1.435, 1.296, 9.827], [6.04, 5.097, 11.127], [8.818, 7.776, 11.09], [5.014, 0.444, 11.132], [7.761, 3.327, 11.129], [10.553, 6.033, 11.149], [2.247, 8.88, 11.093], [0.481, 10.61, 11.081], [3.27, 2.182, 11.116], [11.022, 5.526, 13.071], [8.282, 2.843, 13.177], [11.051, 11.139, 12.995], [2.715, 2.689, 13.15], [8.264, 8.316, 13.116], [2.756, 8.388, 13.144], [5.505, -0.071, 13.047], [5.555, 5.628, 13.041]], "held_atoms": [0, 1, 2, 3, 4, 5, 6, 7, 8, 9, 10, 11, 12, 13, 14, 15, 16, 17, 18, 19, 20, 21, 22, 23, 24, 25, 26, 27, 28, 29, 30, 31], "kicked_atoms": [68, 72], "direction_of_the_kick": [0, 0, 1], "moves_of_over_0.2_Å_by_the_end_of_the_trial_at_7.543_eV": {"Si 52": [0.12, 0.09, 0.22], "Ge 53": [-0.04, -0.14, 0.23], "Si 57": [0.14, 0.12, 0.25], "Si 58": [-0.09, -0.15, 0.19], "Ge 60": [0.43, 0.31, 0.13], "Ge 61": [-0.38, -0.49, 0.25], "Si 62": [-0.1, -0.17, 0.24], "Ge 65": [0.03, 0.0, 0.7], "Ge 67": [0.27, 0.2, 0.14], "Si 68": [0.43, -0.32, 4.57], "Ge 69": [-0.26, -0.29, 0.13], "Cl 72": [-1.0, 1.12, 4.49], "Cl 73": [-0.05, 0.15, 0.24], "Cl 76": [-0.64, 0.69, 0.08], "Cl 77": [-0.1, 0.08, 0.19], "Cl 78": [-0.22, 0.2, 0.13]}}, "run_times": ["r²SCAN relaxation in VASP (80 atoms): 435 s on 32 vCPUs (AMD EPYC).", "single point in VASP (r²SCAN), 6 runs (78 to 80 atoms): 62 to 628 s each on 32 vCPUs (AMD EPYC).", "single points of a free atom or molecule in VASP, in several spin states (r²SCAN), 3 runs (2 atoms): 58 to 106 s each on 16 vCPUs (AMD EPYC, Intel Xeon).", "a leg of a r²SCAN trajectory in VASP, 7 runs (80 atoms): 2,069 to 4,761 s each on 32 vCPUs (AMD EPYC, Intel Xeon).", "single points in VASP (r²SCAN, r²SCAN+rVV10, PBEsol, RPBE), 2 runs (78 to 80 atoms): 134 to 454 s each on 32 vCPUs (AMD EPYC).", "single points of a free atom or molecule in VASP, in several spin states (r²SCAN, r²SCAN+rVV10, PBEsol, RPBE) (2 atoms): 89 s on 16 vCPUs (AMD EPYC).", "r²SCAN single point in VASP, with Bader's charges by critic2 (80 atoms): 183 s on 32 vCPUs (AMD EPYC).", "single points in VASP (r²SCAN, HSE06), 2 runs (78 to 80 atoms): 937 to 3,240 s each on 32 vCPUs (AMD EPYC, Intel Xeon).", "single points of a free atom or molecule in VASP, in several spin states (r²SCAN, HSE06) (2 atoms): 88 s on 16 vCPUs (AMD EPYC)."]}